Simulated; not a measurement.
{"title": "On fluorinated β-Ga₂O₃(010), with 11.6 F per nm², one Ga atom takes 2 H in exchange for the surface's halide", "sort": "ligand exchange", "process": "A model of a step in thermal atomic layer etching. Materials and reagents are varied systematically, so this pair needn't be a known or workable etch.", "surface": "fluorinated β-Ga₂O₃(010), with 11.6 F per nm². The reacting atom is one of the top Ga atoms, chosen for its bonds to F. It starts with 3 F and 2 O as neighbours, of which no F is terminal.", "notation": "Each energy is that of its equation's right side less the left, so it's negative where energy is released. What isn't in square brackets is a gas.", "series": [{"series": "On fluorides and fluorinated surfaces, a metal atom takes 2 H in exchange for the surface's halide", "what_changes": "the surface", "here": "fluorinated β-Ga₂O₃(010), with 11.6 F per nm²"}, {"series": "On fluorinated β-Ga₂O₃(010), with 11.6 F per nm², one Ga atom takes 2 of an anionic ligand in exchange for the surface's halide", "what_changes": "the ligand", "here": "H"}, {"series": "On fluorinated β-Ga₂O₃(010), with 11.6 F per nm², one Ga atom takes one H after another", "what_changes": "their number", "here": 2}], "method": {"slab": "The slab was cut from the bulk crystal, with 6 planes, of which the lowest 2 are held. Some of the top layer's O were each exchanged for two F, at places that were sought with the learned potential PET-MAD and ranked in r²SCAN+rVV10. Its back has the same ending, which is held too. For this record DFT relaxed all but the 48 held atoms of the slab's 136 (Ga₄₈O₅₆F₃₂), in a periodic cell of 11.59 by 12.21 Å at 104° (1.37 nm²) that is 30 Å high.", "dft": "Plane-wave PAW DFT in our DFT code, with a cutoff of 570 eV (around which the plane waves fade out), the Γ point alone, Gaussian smearing of 0.02 eV and a dipole correction. Each gas is one molecule in a box, at the same cutoff. Structures were converged on r²SCAN+rVV10's own forces, to 0.03 eV/Å unless a doubt says otherwise, by our optimiser, in which a learned potential only chooses the next point. Each energy is then a single point with a search for lower electronic states, magnetic ones included. The values in HSE06-D3(BJ), rev-vdW-DF2, RPBE and ωB97M-V are such single points on r²SCAN+rVV10's structures, and not those methods' own minima or saddles. RPBE has no dispersion term, so can put a state that dispersion binds, as it does a large adsorbed molecule, far too high.", "search": "Each changed surface was searched with the potential PET-MAD-S 1.6, learned from r²SCAN without spin, with D3(BJ) added, in 144 to 624 relaxations from random starts, short hot dynamics, ligands placed anew and hops of anions. Only forms in which every ligand is whole and bonded to the reacting atom, and no other metal atom has moved by over 1.6 Å, were counted. Those counts include a deeper search, from new starts and with more moves of anions, for the surface with 2 H on its Ga atom and 2 F fewer and the surface without its Ga atom and 3 F. The vacancy was also searched without the limit on moves. Molecules' shapes and spins were searched with the learned potential OrbMol-v2. DFT relaxed the lowest one or few of each, and its own lowest is given. A lower form may exist."}, "known_errors": ["This sort missed our check against the temperatures at which chlorosilanes and TiCl₄ begin to etch fluoride powders, which tests only an order. Over 17 cases, the energy of an atom's whole removal from one flat face in r²SCAN+rVV10 put 28 of 38 like pairs (74%) in the measured order, where the mark was 75% and chance gives 50%. Those cases rest on seven slabs, and no other ligand or sort of surface was tested.", "A search with twice the effort and another seed led DFT to a form of one of the changed surfaces over 0.1 eV lower in 11 of 46 repeated cases (by up to 1.33 eV). Those repeats were made without any deeper search. On halides, slabs with 1.5 to 2.1 times the atoms changed 12 cases' energies by 0.076 eV on average (2.1% of their mean size), and by at most 0.22. VASP, on the same structures and where it found the same total moments, changed 26 cases' energies by 0.035 eV on average (1.3% of their mean size), and by at most 0.18. A finer k-mesh changed 24 cases' energies by 0.007 eV on average (0.2% of their mean size), and by at most 0.08.", "With two or more ligands on the atom, one search alone can miss a far lower form. ", "Molecules and crystals passed our check of the changes between like cases, against measured or tabulated enthalpies, which include the vibrations that these energies lack. r²SCAN+rVV10's mean errors, with their shares of the enthalpies' mean size, were 0.17 eV (5%) for 19 sublimations of halides, 0.10 eV (9%) for 13 gaseous dimers and adducts, 0.31 eV (33%) for 9 gas reactions that each exchange two to four F for Cl (half of it from InF₃ alone) and 0.33 eV (35%) for 4 reactions that form gaseous acetylacetonates. In the first two groups its values mostly lie above the enthalpies. On r²SCAN+rVV10's structures the four shares were 4, 8, 50 and 52% in HSE06-D3(BJ); 11, 10, 39 and 46% in rev-vdW-DF2; 43, 42, 41 and 53% in RPBE; 4, 5, 35 and 24% in ωB97M-V.", "Energies are electronic ones, extrapolated to no smearing, with no zero-point, thermal or entropy terms and no spin–orbit coupling. They hold for this slab and coverage, and the slab's size wasn't varied for this case.", "These are differences between minima. No barrier was calculated, nor any decomposition of the ligands, and each gas is the one written molecule, though some would condense or form larger ones."], "values": [{"quantity": "energy to take up the last ligand from its acid", "definition": "[the surface with 1 H on its Ga atom and 1 F fewer] + H₂ → [the surface with 2 H on its Ga atom and 2 F fewer] + HF", "eV": {"r²SCAN+rVV10": 1.59, "HSE06-D3(BJ)": 1.34, "rev-vdW-DF2": 1.37, "RPBE": 1.12, "ωB97M-V": 1.55}, "agreement": "The 4 methods with dispersion agree on the sign, and span 0.25 eV, or 16% of r²SCAN+rVV10's value. RPBE, without dispersion, has the same sign as r²SCAN+rVV10."}, {"quantity": "energy for the atom to leave with its ligands", "definition": "[the surface with 2 H on its Ga atom and 2 F fewer] → [the surface without its Ga atom and 3 F] + GaH₂F", "eV": {"r²SCAN+rVV10": 3.53, "HSE06-D3(BJ)": 3.29, "rev-vdW-DF2": 2.96, "RPBE": 1.77, "ωB97M-V": 3.38}, "agreement": "The 4 methods with dispersion agree on the sign, and span 0.57 eV, or 16% of r²SCAN+rVV10's value. RPBE, without dispersion, has the same sign as r²SCAN+rVV10."}, {"quantity": "energy for the atom to leave as its plain halide", "definition": "[the starting surface] → [the surface without its Ga atom and 3 F] + GaF₃", "eV": {"r²SCAN+rVV10": 4.97, "HSE06-D3(BJ)": 4.35, "rev-vdW-DF2": 3.98, "RPBE": 2.21, "ωB97M-V": 4.9}, "agreement": "The 4 methods with dispersion agree on the sign, and span 0.99 eV, or 20% of r²SCAN+rVV10's value. RPBE, without dispersion, has the same sign as r²SCAN+rVV10."}, {"quantity": "energy of the whole removal from this site", "definition": "[the starting surface] + 2 H₂ → [the surface without its Ga atom and 3 F] + GaH₂F + 2 HF", "eV": {"r²SCAN+rVV10": 6.02, "HSE06-D3(BJ)": 5.12, "rev-vdW-DF2": 4.93, "RPBE": 3.05, "ωB97M-V": 5.75}, "agreement": "The 4 methods with dispersion agree on the sign, and span 1.09 eV, or 18% of r²SCAN+rVV10's value. RPBE, without dispersion, has the same sign as r²SCAN+rVV10."}, {"quantity": "energy of the vacancy's healing", "definition": "[the surface without its Ga atom and 3 F] → [the surface without its Ga atom and 3 F, with its other metal atoms free to change sites]", "eV": {"r²SCAN+rVV10": -1.22, "HSE06-D3(BJ)": -1.05, "rev-vdW-DF2": -0.94, "RPBE": -0.64, "ωB97M-V": -1.12}, "agreement": "The 4 methods with dispersion agree on the sign, and span 0.28 eV, or 23% of r²SCAN+rVV10's value. RPBE, without dispersion, has the same sign as r²SCAN+rVV10."}, {"quantity": "dimerisation energy of the product", "definition": "2 GaH₂F → (GaH₂F)₂", "eV": {"r²SCAN+rVV10": -1.85, "HSE06-D3(BJ)": -1.66, "rev-vdW-DF2": -1.53, "RPBE": -1.21, "ωB97M-V": -1.73}, "agreement": "The 4 methods with dispersion agree on the sign, and span 0.32 eV, or 17% of r²SCAN+rVV10's value. RPBE, without dispersion, has the same sign as r²SCAN+rVV10."}, {"quantity": "energy to take up the last ligand from another reagent", "definition": "[the surface with 1 H on its Ga atom and 1 F fewer] + SiH₄ → [the surface with 2 H on its Ga atom and 2 F fewer] + SiH₃F", "eV": {"r²SCAN+rVV10": 0.44, "HSE06-D3(BJ)": 0.34, "rev-vdW-DF2": 0.27, "RPBE": 0.15, "ωB97M-V": 0.45}, "agreement": "The 4 methods with dispersion agree on the sign, and span 0.18 eV, or 41% of r²SCAN+rVV10's value. RPBE, without dispersion, has the same sign as r²SCAN+rVV10."}, {"quantity": "energy of the whole removal from this site by that reagent", "definition": "[the starting surface] + 2 SiH₄ → [the surface without its Ga atom and 3 F] + GaH₂F + 2 SiH₃F", "eV": {"r²SCAN+rVV10": 3.71, "HSE06-D3(BJ)": 3.13, "rev-vdW-DF2": 2.73, "RPBE": 1.1, "ωB97M-V": 3.55}, "agreement": "The 4 methods with dispersion agree on the sign, and span 0.98 eV, or 26% of r²SCAN+rVV10's value. RPBE, without dispersion, has the same sign as r²SCAN+rVV10."}], "notes": ["In the search for the surface with 1 H on its Ga atom and 1 F fewer, the learned potential met a form 0.48 eV below its own lowest, in which a ligand broke up or bonded to another atom than a metal's, and which DFT didn't calculate. That form was passed over, so the state may be metastable.", "With 1 H, 2 of the surface's own F have gone to new sites, and that state's energy includes this, on which the methods can differ much.", "In the search for the surface with 2 H on its Ga atom and 2 F fewer, the learned potential met a form 1.27 eV below its own lowest, in which a ligand broke up or bonded to another atom than a metal's, and which DFT didn't calculate. That form was passed over, so the state may be metastable.", "With 2 H, 2 of the surface's own F have gone to new sites, and that state's energy includes this, on which the methods can differ much.", "The energies of leaving and removal are to the vacancy at the atom's own site. Adding the energy of healing gives them once its neighbours have moved."], "states": {"about": "All of these are r²SCAN+rVV10's, unless a key names another method. An atom's number is its place in the cell, and a bonded neighbour is any atom within about 1.3 times the sum of the covalent radii. A slab's gap and edges are those of the whole thin slab at its k-points, surface states and underside included, so they aren't the material's own. Where a molecule has no bound empty level, its LUMO is a state of its box. The dipole is the whole cell's, and is positive where its positive end is on top. Numbers differ from state to state. Positions are those of the reacting atom, its ligands and their bonded neighbours, or of the atoms around a vacancy, with the vacuum along +z.", "each": [{"state": "the starting surface", "formula": "Ga₄₈O₅₆F₃₂", "bonded_neighbours_Å": {"Ga125": "O102 1.85, O116 1.87, F109 1.93, F131 1.94, F129 1.98"}, "bonds_that_tie_it_to_the_surface_Å": {"Ga125": [1.85, 1.87, 1.93, 1.94, 1.98]}, "bader_charges_e": {"Ga125": 2.11}, "gap_eV": {"r²SCAN+rVV10": 3.34, "HSE06-D3(BJ)": 4.58}, "band_edges_from_the_vacuum_eV": {"r²SCAN+rVV10": {"highest_filled": -8.92, "lowest_empty": -5.59}, "HSE06-D3(BJ)": {"highest_filled": -9.83, "lowest_empty": -5.24}}, "dipole_e_Å": 0.0, "positions_Å": "O102 4.33 -0.01 13.62; F109 5.69 2.14 14.81; O116 2.88 2.11 14.84; Ga125 4.26 0.91 15.23; F129 5.79 0.00 16.08; F131 2.89 0.00 16.27"}, {"state": "the surface with 1 H on its Ga atom and 1 F fewer", "formula": "Ga₄₈HO₅₆F₃₁", "other_starts_relaxed_by_dft_lie_higher_by_eV": [0.07, 0.07, 0.32], "bonded_neighbours_Å": {"Ga124": "H136 1.51, O115 1.84, O102 1.91, F109 1.93"}, "bonds_that_tie_it_to_the_surface_Å": {"Ga124": [1.84, 1.91, 1.93]}, "ligands'_bonds_to_metal_atoms_Å": ["H: H136–Ga124 1.51"], "rise_from_its_starting_place_Å": 0.09, "bader_charges_e": {"Ga124": 1.68, "H136": -0.23}, "gap_eV": {"r²SCAN+rVV10": 3.41, "HSE06-D3(BJ)": 4.61}, "dipole_e_Å": -0.51}, {"state": "the surface with 2 H on its Ga atom and 2 F fewer", "formula": "Ga₄₈H₂O₅₆F₃₀", "other_starts_relaxed_by_dft_lie_higher_by_eV": [0.0], "bonded_neighbours_Å": {"Ga123": "H135 1.52, H136 1.73, O114 1.87, O102 1.92"}, "bonds_that_tie_it_to_the_surface_Å": {"Ga123": [1.87, 1.92]}, "ligands'_bonds_to_metal_atoms_Å": ["H: H135–Ga123 1.52", "H: H136–Ga97 1.80, H136–Ga123 1.73"], "rise_from_its_starting_place_Å": 0.02, "bader_charges_e": {"Ga123": 1.53, "H135": -0.25, "H136": -0.47, "sum over the ligands": -0.72}, "gap_eV": {"r²SCAN+rVV10": 3.3, "HSE06-D3(BJ)": 4.31}, "band_edges_from_the_vacuum_eV": {"r²SCAN+rVV10": {"highest_filled": -9.39, "lowest_empty": -6.09}, "HSE06-D3(BJ)": {"highest_filled": -10.08, "lowest_empty": -5.78}}, "dipole_e_Å": -0.48, "positions_Å": "Ga97 7.14 1.86 13.62; O102 4.32 0.04 13.64; O114 2.84 2.10 14.84; Ga123 4.36 1.09 15.25; H135 4.46 0.35 16.57; H136 5.75 1.99 14.75"}, {"state": "H₂", "formula": "H₂", "bonded_neighbours_Å": {"H1": "H2 0.74"}, "bader_charges_e": {"H1": 0.0, "H2": 0.0}}, {"state": "HF", "formula": "HF", "bonded_neighbours_Å": {"H1": "F2 0.92"}, "bader_charges_e": {"H1": 0.72, "F2": -0.72}}, {"state": "the surface without its Ga atom and 3 F", "formula": "Ga₄₇O₅₆F₂₉", "other_starts_relaxed_by_dft_lie_higher_by_eV": [0.31], "bonded_neighbours_Å": {"Ga125": "F129 1.74, O103 1.90, O102 1.94, O115 1.96, O113 2.07", "O115": "Ga117 1.78, Ga99 1.89, Ga125 1.96", "O102": "Ga81 1.84, Ga98 1.87, Ga125 1.94", "Ga117": "F131 1.72, F110 1.94, O115 1.78, O90 1.88", "F129": "Ga125 1.74", "F127": "Ga124 1.72", "Ga97": "O112 1.91, O101 1.92, O85 1.93, O105 2.07, O73 2.13, F110 1.94", "Ga124": "F127 1.72, F109 1.87, O114 1.83, O101 1.87"}, "gap_eV": {"r²SCAN+rVV10": 3.19, "HSE06-D3(BJ)": 4.46}, "dipole_e_Å": -0.48, "positions_Å": "Ga97 4.27 13.74 13.60; O102 1.35 11.76 13.66; O115 -0.17 13.72 14.86; Ga117 1.11 14.94 15.05; Ga124 4.48 10.82 15.21; Ga125 -0.06 11.77 14.98; F127 4.19 11.77 16.62; F129 -0.16 11.69 16.72"}, {"state": "GaH₂F", "formula": "GaH₂F", "bonded_neighbours_Å": {"Ga1": "H3 1.53, H2 1.53, F4 1.75"}, "bader_charges_e": {"Ga1": 1.41, "H2": -0.34, "H3": -0.34, "F4": -0.74}, "homo_lumo_gap_eV": {"r²SCAN+rVV10": 5.82, "HSE06-D3(BJ)": 6.61}, "positions_Å": "Ga1 7.77 7.92 7.74; H2 9.30 7.97 7.71; H3 6.69 7.45 6.76; F4 7.09 8.55 9.23"}, {"state": "GaF₃", "formula": "GaF₃", "bonded_neighbours_Å": {"Ga1": "F4 1.72, F2 1.72, F3 1.72"}, "bader_charges_e": {"Ga1": 2.07, "F4": -0.69}}, {"state": "the surface without its Ga atom and 3 F, with its other metal atoms free to change sites", "formula": "Ga₄₇O₅₆F₂₉", "other_starts_relaxed_by_dft_lie_higher_by_eV": [0.27, 0.5], "bonded_neighbours_Å": {"Ga124": "O112 1.88, O114 1.89, O102 1.91, O103 1.95, F127 1.94", "O114": "Ga116 1.81, Ga124 1.89, Ga99 1.94", "O102": "Ga81 1.82, Ga98 1.89, Ga124 1.91", "Ga116": "F130 1.72, F126 1.92, O114 1.81, O90 1.85", "F127": "Ga125 1.87, Ga124 1.94", "Ga97": "O85 1.89, O111 1.89, O101 1.93, O105 2.02, O73 2.20, F126 1.94", "Ga98": "O86 1.87, O112 1.88, O102 1.89, O107 1.96, O74 1.98", "Ga125": "F128 1.86, F127 1.87, F110 1.90, F109 1.90, O103 2.02, O104 2.03"}, "gap_eV": {"r²SCAN+rVV10": 3.37, "HSE06-D3(BJ)": 4.61}, "dipole_e_Å": -0.31}, {"state": "(GaH₂F)₂", "formula": "Ga₂H₄F₂", "bonded_neighbours_Å": {"Ga1": "H2 1.53, H3 1.53, F8 1.93, F4 1.94", "Ga5": "H7 1.53, H6 1.53, F4 1.93, F8 1.94"}, "bader_charges_e": {"Ga1": 1.47, "Ga5": 1.47, "H7": -0.35, "F8": -0.77}}, {"state": "SiH₄", "formula": "SiH₄", "bonded_neighbours_Å": {"Si1": "H2 1.48, H4 1.48, H3 1.48, H5 1.48"}, "bader_charges_e": {"Si1": 2.77, "H5": -0.69}}, {"state": "SiH₃F", "formula": "SiH₃F", "bonded_neighbours_Å": {"Si1": "H3 1.48, H2 1.48, H4 1.48, F5 1.60"}, "bader_charges_e": {"Si1": 2.96, "H4": -0.7, "F5": -0.87}}]}, "run_times": ["r²SCAN+rVV10 relaxation in our DFT code, with the learned potential PET-MAD choosing the steps, 14 runs (132 to 136 atoms): 33 to 250 s each on 16 vCPUs (AMD EPYC, Intel Xeon).", "r²SCAN+rVV10 single point in our DFT code, with a search for lower electronic states, 14 runs (132 to 136 atoms): 56 to 127 s each on 16 vCPUs (AMD EPYC, Intel Xeon).", "search for low forms with the learned potential PET-MAD and D3(BJ), 5 runs (132 to 136 atoms): 869 to 3,575 s each on 16 vCPUs (AMD EPYC, Intel Xeon).", "search for low forms with the learned potential PET-MAD and D3(BJ), 3 runs (132 to 136 atoms): 1,759 to 1,982 s each on 32 vCPUs (AMD EPYC, Intel Xeon).", "rev-vdW-DF2 single point in our DFT code, with a search for lower electronic states, 5 runs (132 to 136 atoms): 44 to 87 s each on 16 vCPUs (AMD EPYC).", "RPBE single point in our DFT code, with a search for lower electronic states, 5 runs (132 to 136 atoms): 32 to 75 s each on 16 vCPUs (AMD EPYC, Intel Xeon).", "HSE06-D3(BJ) single point in our DFT code, with a search for lower electronic states, 5 runs (132 to 136 atoms): 14 to 20 s each on one H200.", "ωB97M-V single point in our DFT code, with a search for lower electronic states, 5 runs (132 to 136 atoms): 28 to 46 s each on one H200.", "search for a molecule's low forms with the learned potential OrbMol-v2, 7 runs (2 to 7 atoms): 13 to 29 s each on 8 vCPUs (AMD EPYC).", "r²SCAN+rVV10 relaxation of a molecule in our DFT code, with the learned potential OrbMol-v2 choosing the steps, 7 runs (2 to 8 atoms): 10 to 37 s each on 16 vCPUs (AMD EPYC).", "r²SCAN+rVV10 single point of a molecule in our DFT code, with a search for lower electronic states, 7 runs (2 to 8 atoms): 29 to 86 s each on 8 vCPUs (AMD EPYC, Intel Xeon).", "rev-vdW-DF2 single point of a molecule in our DFT code, with a search for lower electronic states, 7 runs (2 to 8 atoms): 16 to 44 s each on 8 vCPUs (AMD EPYC, Intel Xeon).", "RPBE single point of a molecule in our DFT code, with a search for lower electronic states, 7 runs (2 to 8 atoms): 8 to 17 s each on 8 vCPUs (AMD EPYC).", "HSE06-D3(BJ) single point of a molecule in our DFT code, with a search for lower electronic states, 6 runs (2 to 5 atoms): 19 to 42 s each on 8 vCPUs (AMD EPYC).", "ωB97M-V single point of a molecule in our DFT code, with a search for lower electronic states, 6 runs (2 to 5 atoms): 61 to 215 s each on 8 vCPUs (AMD EPYC).", "HSE06-D3(BJ) single point of a molecule in our DFT code, with a search for lower electronic states (8 atoms): 10 s on one H200.", "ωB97M-V single point of a molecule in our DFT code, with a search for lower electronic states (8 atoms): 15 s on one H200."]}